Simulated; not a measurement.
{"formula": "Mg2ZnTeO6", "space_group": "R3", "property": "band gap under pressure", "method": {"name": "r²SCAN, from cells of slightly less and more volume with the shape and atoms relaxed, at 0 K", "program": "dft", "known_error": "In our tests of r²SCAN on nine mostly stiff crystals without moments, the gap's dE/d ln V was on average 1.0 eV from the measured one and its dE/dP 7 meV per GPa, though a soft crystal's error per GPa can be many times that."}, "notes": ["The slopes leave out spin–orbit coupling, which can change them.", "The remaining notes are on the crystal's structure and ground state.", "The gap in r²SCAN is typically 20 to 30% too narrow, by our tests."], "structure": {"cell": {"a": 5.161, "c": 13.894}, "sites": [["Mg", "3a", 0, 0, 0], ["Mg", "3a", 0, 0, 0.49], ["Zn", "3a", 0, 0, 0.2162], ["Te", "3a", 0, 0, 0.6953], ["O", "9b", 0.001, 0.7099, 0.6043], ["O", "9b", 0.0299, 0.3351, 0.7639]], "relaxed_in": "r²SCAN", "starting_structure": "a calculated one from the Alexandria database"}, "values": {"gap_slope_with_pressure_meV_per_GPa": 32.1, "gap_slope_with_log_volume_eV": -4.67, "least_direct_gap_slope_with_log_volume_eV": -4.57, "hydrostatic_bulk_modulus_GPa": 146}, "ground_state": {"method": "r²SCAN", "program": "dft", "energy_above_hull_meV_per_atom": 25, "band_gap_eV": 2.99, "band_gap_with_spin_orbit_eV": 2.99, "magnetic_order": "none"}, "notes_on_the_results": {"notes": ["With 2% less and more volume (steps of 0.02 in ln V), and the shape and atoms relaxed, the pressure changes by +3.11 and −2.71 GPa, which is a bulk modulus of 146 GPa. Each 1% of volume changes a by 0.29% and c by 0.41%.", "The r²SCAN gap changes by +98 meV when squeezed and by −89 meV when stretched, so dE/d ln V is −4.67 eV and dE/dP is 32.1 meV per GPa.", "The least direct gap changes by +96 meV when squeezed and by −87 meV when stretched, so its dE/d ln V is −4.57 eV and its dE/dP is 31.4 meV per GPa."]}, "run_times": {"this_property": ["r²SCAN relaxation in a fixed cell, 5 runs (10 atoms, 7×7×7 k-mesh): from 9 s (3 steps) to 14 s (5 steps) on 16 vCPUs (AMD EPYC), summing to 59 s.", "r²SCAN single point with band energies, 3 runs (10 atoms, 98 k-points): from 7 s (bands at 43 k-points) to 11 s (bands at 53 k-points) on 4 vCPUs (AMD EPYC), summing to 26 s.", "Together these used 17 vCPU-minutes."]}}